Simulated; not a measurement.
{"formula": "Rb4NpF10", "space_group": "I4/m", "property": "Bader charges", "method": {"name": "r²SCAN+U (U = 1 eV on Np), with Bader's analysis of the density", "program": "our DFT code", "known_error": "In our tests on over 100 crystals, our DFT code's and VASP's mean charges of an element differed by 0.01 e in the median, and by about 0.3 e at most, in perchlorates, where our DFT code's match a calculation with all the electrons."}, "notes": ["Sites are numbered by element in the order of the structure's list, and are given only where an element's atoms differ by 0.05 e or more.", "A Bader charge is not an oxidation state: in a salt it's usually smaller, and in an alloy it also counts how the atoms share the space.", "Our own script averages the atoms' charges, and gives any maximum of the density on a bond between two like atoms of a non-metal or metalloid to those atoms.", "Electrons between the atoms, as in an electride, count as an atom's unless the density has a maximum there.", "The values leave out spin–orbit coupling.", "The remaining notes are on the crystal's structure and ground state.", "The ground state's moments on neptunium are the spins alone, without the orbital moments that spin–orbit coupling brings. The real moments on neptunium, and their order, may be quite different, or they may vanish.", "r²SCAN+U can choose the wrong magnetic order, or give one to a crystal that really has none."], "caution": "The crystal's structure or ground state is in some doubt; see the notes after the results.", "structure": {"cell": {"a": 9.87, "c": 6.179}, "sites": [["Rb", "8h", 0.1979, 0.3999, 0], ["Np", "2a", 0, 0, 0], ["F", "4d", 0, 0.5, 0.25], ["F", "16i", 0.0829, 0.1568, 0.2003]], "relaxed_in": "r²SCAN+U (U = 1 eV on Np)", "starting_structure": "a calculated one from the Alexandria database"}, "values": {"mean_charges_e": {"Rb": 0.92, "Np": 3.17, "F": -0.68}, "charges_of_unlike_sites_e": {"F1": -0.73, "F2": -0.67}, "mean_basin_volumes_Å3": {"Rb": 25.8, "Np": 13.5, "F": 16.2}}, "ground_state": {"method": "r²SCAN+U", "program": "our DFT code", "energy_above_hull_meV_per_atom": 27, "magnetic_order": "ferromagnetic", "kind_of_order_is_decided_in_this_method": false}, "notes_on_the_results": {"notes": ["The basins leave out 7% of the cell, where the density is under 0.001 electrons per bohr³.", "The remaining notes are on the crystal's structure and ground state.", "The magnetic order is undecided, since the lowest states are too close to rank with confidence.", "The ground state's Fermi level lies less than 0.1 eV below a gap of about 0.7 eV, with 1 hole between them for every 15 atoms.", "The crystal comes out as a metal with its U, which suits insulators: a U favours moments, and an order of charges or orbitals that would open a gap can be missed."]}, "run_times": {"this_property": ["Our DFT code, r²SCAN+U single point with Bader charges (30 atoms, 160 k-points, spin-polarised): 5.8 min on 16 vCPUs (Intel Xeon)."]}}